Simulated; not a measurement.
{"material": "amorphous La₃₅Al₃₃Hf₃₂ oxide", "nominal_atomic_percent": {"Al": 12.41, "Hf": 12.03, "La": 13.16, "O": 62.41}, "how_its_cells_were_made": "The learned potential PET-MAD-S 1.6 cooled 6 melts of about 102 atoms (starting temperature 4000 to 4500 K) at 88 to 99 K/ps, with its pressure corrected to DFT's, to 45% of their starting temperature, and then to 300 K in a few ps. VASP, in r²SCAN+rVV10 without spin, then relaxed each glass's atoms and volume at 0 K. Springs kept the hot anions from pairing. So fast a quench leaves more disorder than a real glass has, and the composition may really crystallise or unmix.", "cell": "Number 4 of 6. One cell's values scatter about the glass's.", "atoms_in_the_cell": {"Al": 13, "Hf": 12, "La": 13, "O": 63}, "structure": {"method": "A learned potential's quench, last relaxed in r²SCAN+rVV10 by our DFT code.", "cubic_cell_side_angstrom": 11.159, "positions_angstrom": {"Al": [[4.53, 0.21, 8.36], [0.12, 10.13, 7.27], [6.56, 0.61, 10.64], [1.29, 7.34, 7.68], [2.55, 0.04, 5.74], [9.87, 8.43, 2.49], [7.4, 6.43, 2.71], [7.48, 3.53, 10.49], [5.91, 0.54, 2.91], [4.11, 6.93, 2.25], [10.52, 7.77, 5.32], [8.87, 10.39, 9.0], [5.18, 1.05, 5.85]], "Hf": [[5.5, 6.26, 10.93], [9.86, 4.09, 1.41], [4.27, 3.12, 9.98], [0.57, 1.98, 3.51], [10.32, 1.53, 6.25], [4.0, 5.55, 7.62], [6.91, 2.93, 7.36], [1.92, 0.98, 10.84], [3.35, 1.68, 2.42], [7.1, 6.35, 5.56], [6.76, 8.05, 8.49], [0.45, 9.27, 10.6]], "La": [[10.13, 2.15, 9.71], [4.46, 4.11, 4.47], [7.85, 9.91, 5.23], [2.03, 2.81, 7.42], [1.19, 5.34, 4.11], [9.11, 6.93, 10.67], [9.85, 5.25, 7.46], [7.94, 3.1, 4.1], [1.44, 5.32, 10.79], [4.66, 9.49, 0.61], [9.03, 0.25, 1.69], [1.77, 9.73, 2.9], [4.19, 8.42, 5.46]], "O": [[7.61, 0.93, 3.37], [3.28, 5.9, 3.36], [2.35, 3.18, 3.42], [6.16, 2.34, 10.38], [2.35, 10.06, 11.15], [0.5, 4.73, 1.95], [10.27, 9.32, 6.08], [8.95, 9.68, 3.28], [10.55, 0.68, 4.46], [7.2, 5.19, 10.92], [10.21, 4.73, 10.68], [7.15, 7.66, 4.04], [5.12, 5.9, 6.01], [5.19, 2.23, 2.97], [4.34, 4.62, 0.03], [10.85, 9.53, 1.43], [5.84, 1.1, 7.52], [6.63, 5.15, 3.96], [6.36, 8.12, 6.48], [8.24, 0.38, 10.17], [8.21, 6.78, 8.41], [5.65, 10.96, 4.67], [6.01, 2.62, 5.5], [8.69, 7.39, 1.74], [0.56, 6.81, 6.14], [7.64, 9.76, 7.99], [0.1, 0.2, 10.44], [3.5, 1.62, 5.88], [0.39, 7.38, 11.14], [2.21, 9.51, 5.17], [2.92, 4.38, 8.96], [1.18, 2.73, 10.19], [5.2, 6.63, 8.91], [3.31, 1.35, 9.05], [6.52, 0.05, 1.17], [3.81, 8.5, 2.95], [3.58, 1.99, 0.45], [9.15, 6.7, 5.63], [3.0, 7.28, 7.37], [8.4, 1.76, 6.26], [2.78, 4.59, 6.17], [11.14, 3.2, 5.05], [5.32, 10.78, 9.82], [8.6, 2.72, 0.4], [6.57, 8.08, 10.55], [5.28, 3.81, 8.21], [0.56, 6.09, 8.68], [7.79, 4.48, 6.33], [2.11, 0.62, 4.0], [4.21, 11.03, 2.35], [1.39, 1.11, 1.66], [8.59, 4.98, 2.54], [11.06, 7.75, 3.63], [10.06, 2.36, 2.44], [10.02, 0.11, 7.92], [0.88, 8.97, 8.38], [3.92, 10.5, 6.94], [1.08, 0.41, 6.73], [5.84, 6.62, 1.83], [9.68, 9.13, 9.91], [8.2, 3.41, 8.87], [10.82, 2.97, 7.62], [3.74, 7.21, 0.52]]}}, "density": {"method": "The volume that VASP's r²SCAN+rVV10 gave after the learned potential's quench.", "known_error": "It was 4% from the measured density (root mean square) in 45 oxide glasses and dense films.", "g_per_cm3": 6.34}, "thermal_conductivity": {"method": "Calculated by the harmonic theory of Allen and Feldman, in r²SCAN+rVV10 without spin, by our plane-wave PAW DFT code. That relaxed the cell's atoms again at its volume, to 0.003 eV/Å, and found its force constants by perturbation theory, at 500 eV and Γ. They were interpolated to 4×4×4 wavevectors, with the long-ranged forces of the Born charges. A mode's diffusivity sums its couplings to the others by the heat flux, and we gave that sum's delta function a Gaussian's standard deviation of 1.1 meV, which is four spacings of the lower half of the modes. The modes have Bose–Einstein statistics, and the structure is frozen at every temperature. Anharmonicity, the long free paths of sound waves, any electrons' heat and a film's interfaces are left out.", "known_error": "It usually reads low, and it failed its check on films. For about 55 bulk oxide glasses at room temperature, it gave a median 0.8 of the measured value, and 0.65 to 1.1 for eight in ten. About a quarter of those were measured as diffusivities, which we multiplied by our own heat capacities. For 19 oxide and nitride films the median was 0.8 too, but that range was 0.5 to 1.6, and it predicted the changes between one laboratory's films no better than assuming none. In–Zn and In–Ga–Zn oxides read 0.45 to 0.75, and no oxide of Hf or Zr could be checked. Other temperatures are nearly unchecked, and the cold values can be much lower still, as Si₃N₄'s was at 100 K.", "at_300_k_w_per_m_k": 0.752, "along_x_y_and_z_at_300_k_w_per_m_k": [0.789, 0.673, 0.793], "by_temperature_w_per_m_k": {"100 K": 0.373, "150 K": 0.513, "200 K": 0.619, "250 K": 0.696, "300 K": 0.752, "400 K": 0.822, "500 K": 0.862, "600 K": 0.885}}, "dielectric_response": {"method": "Perturbation theory in r²SCAN+rVV10 by our DFT code, on a shifted 2×2×2 mesh, with the ions' part from the harmonic modes at Γ. One soft mode can dominate that part in a cell.", "known_error": "These weren't themselves checked against measurements. In 356 oxide cells both constants were a median 2% above those of a method in VASP, whose static constant erred by about 25% against measured oxides. That one was 1.6 to 1.8 times too high for five of nine films with much La or Zr, and only 0.4 to 0.6 of the four highest measured constants, those of Nb₂O₅, SrTa₂O₆, LaLuO₃ and a bismuth borate.", "electronic_dielectric_constant": 3.75, "static_dielectric_constant": 17.4, "mean_born_charges_e": {"Al": 2.81, "Hf": 4.65, "La": 4.08, "O": -2.31}}, "run_times": ["r²SCAN+rVV10 relaxation, perturbation theory with a field and Allen–Feldman sums in our DFT code (101 atoms): 730 s on 16 vCPUs (AMD EPYC)."]}